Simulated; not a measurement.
{"formula": "CdSe", "space_group": "R3m", "property": "electronic permittivity and Born charges", "method": {"name": "HSE06 perturbation theory, with the ions held, on the structure from r²SCAN+rVV10", "program": "dft", "known_error": "In our tests of HSE06 on 19 crystals without moments, the electronic permittivity was typically 2% from the measured one, and at worst 35% too low."}, "notes": ["Those differ slightly, which adds to the error of any difference between the runs, and can by itself fail a check.", "The indices and the reflectance, at normal incidence, hold well below the gap and above the vibrations, and the polarisability is by Clausius and Mossotti's relation. A single permittivity is a mean over directions, and the single index and the reflectance follow from the mean electronic permittivity. The principal indices are listed lowest first, and the birefringence is their spread.", "Tensors have x along a and y in the plane of a and b, and a Born tensor is that of the atom at its site's listed position, with a row for each direction of the field. An element's sites are numbered in the structure's order.", "The structure's stability wasn't tested in HSE06."], "caution": "Some of these results are doubtful; see the notes after them.", "structure": {"cell": {"a": 4.315, "c": 31.698}, "sites": [["Cd", "3a", 0, 0, 0], ["Cd", "3a", 0, 0, 0.2222], ["Cd", "3a", 0, 0, 0.4445], ["Se", "3a", 0, 0, 0.0835], ["Se", "3a", 0, 0, 0.3056], ["Se", "3a", 0, 0, 0.5279]], "relaxed_in": "r²SCAN+rVV10", "starting_structure": "a calculated one from the Alexandria database"}, "values": {"electronic_permittivity": 6.0, "refractive_index": 2.45, "principal_refractive_indices": [2.447, 2.447, 2.458], "birefringence": 0.011, "reflectance_below_the_gap": 0.177, "electronic_polarisability_Å3_per_formula_unit": 8.48, "electronic_permittivity_tensor": [[5.99, 0, 0], [0, 5.99, 0], [0, 0, 6.04]], "born_charges_e": [{"site": "Cd1", "mean": 2.22, "tensor": [[2.21, 0, 0], [0, 2.21, 0], [0, 0, 2.23]]}, {"site": "Cd2", "mean": 2.21, "tensor": [[2.18, 0, 0], [0, 2.18, 0], [0, 0, 2.26]]}, {"site": "Cd3", "mean": 2.19, "tensor": [[2.16, 0, 0], [0, 2.16, 0], [0, 0, 2.26]]}, {"site": "Se1", "mean": -2.2, "tensor": [[-2.17, 0, 0], [0, -2.17, 0], [0, 0, -2.27]]}, {"site": "Se2", "mean": -2.21, "tensor": [[-2.19, 0, 0], [0, -2.19, 0], [0, 0, -2.24]]}, {"site": "Se3", "mean": -2.2, "tensor": [[-2.19, 0, 0], [0, -2.19, 0], [0, 0, -2.23]]}]}, "measured": ["Measured on CdSe (P63mc): electronic permittivity 6.4.", "Measured on CdSe (P63mc): electronic permittivity 6.", "Measured on CdSe (P63mc): refractive index 2.5 (infrared transparency range).", "Measured on CdSe (P63mc): refractive index 2.42 (wavelengths above 8 um).", "Measured on CdSe (P63mc): refractive index 2.5 (single crystal, at 10000 nm).", "Measured on CdSe (P63mc): size of the birefringence 0.0195 (single crystal, at 2600 nm)."], "ground_state": {"method": "r²SCAN+rVV10", "program": "dft", "energy_above_hull_meV_per_atom": 0, "magnetic_order": "none"}, "notes_on_the_results": {"notes": ["The field's k-mesh was a little too coarse. So HSE06's response is corrected by two thirds of the change that r²SCAN shows from that mesh to a converged one, since HSE06's electronic permittivity changed by about that share in our tests. Uncorrected, the mean electronic permittivity is 5.83.", "Where the gap without exact exchange is narrow or closed, as it is here, HSE06's electronic permittivity can be far off.", "The remaining notes are on the crystal's structure and ground state.", "At its size, the gap in r²SCAN+rVV10 is typically 20 to 40% too narrow, by our tests, and can be under half the real one."]}, "run_times": {"this_property": ["HSE06 single point (6 atoms, 50 k-points): 18 s on 16 vCPUs (AMD EPYC).", "HSE06 DFPT permittivity and Born charges with their ground state (6 atoms, 50 k-points): 6.8 min on 16 vCPUs (AMD EPYC).", "r²SCAN DFPT permittivity and Born charges with their ground state (6 atoms, 50 k-points): 62 s on 4 vCPUs (AMD EPYC).", "r²SCAN DFPT permittivity and Born charges with their ground state (6 atoms, 147 k-points, 784-point k-mesh for the density and further k-points of its own for the field's response): 79 s on 16 vCPUs (AMD EPYC).", "Together these used 2.3 vCPU-hours."]}}